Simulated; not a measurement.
{"formula": "Pd4Cu3Ag", "space_group": "P4/mmm", "property": "orbital make-up of the electronic states", "method": {"name": "r²SCAN, with Löwdin's projections of the states", "program": "our DFT code", "known_error": "In our tests on 61 crystals, our DFT code and VASP agreed within 0.05 eV on a centre and 1 point on a share nine times in ten, but another choice of orbitals often changes a share by 10 to 60% of itself, and typically moves a centre by 0.1 eV, or by 0.3 for an early metal's d and 0.7 for a metal's p."}, "notes": ["Our DFT code projects the states on free atoms' orbitals, made orthogonal by Löwdin's method, and our own script averages over energy, so counts and shares are approximate.", "A shell's centre is the mean energy of the middle 80% of its filled states, over all its element's atoms, and its marks are the means around their 10% and 90% points. Its count includes its share of the bonds, so a formally empty shell has one too.", "Energies are from the Fermi level, and states are counted down to −12 eV. A shell may have gaps between its marks, so its centre is a mean and needn't be a level. Weight in a distant band can pull a mark far out, and the centre too.", "Densities of states are of both spins, and are converged to about 5%, except beside narrow peaks and in dips. Those at the Fermi level are averaged over about 0.1 eV, so beside a steep edge they take in its tail.", "The rest of the states lies in shells that aren't named, such as most elements' outer s, or in no orbital, as between the atoms. Most metals' empty p shells aren't projected on, so their neighbours' counts and shares take in part of that weight."], "caution": "The crystal's structure or ground state is in some doubt; see the notes after the results.", "structure": {"cell": {"a": 4.209, "c": 6.327}, "sites": [["Pd", "4i", 0, 0.5, 0.2347], ["Cu", "1a", 0, 0, 0], ["Cu", "1b", 0, 0, 0.5], ["Cu", "1c", 0.5, 0.5, 0], ["Ag", "1d", 0.5, 0.5, 0.5]], "relaxed_in": "r²SCAN", "starting_structure": "a calculated one from the Alexandria database"}, "values": {"filled_shells": {"Pd 4d": {"electrons_per_atom": 9.5, "centre_eV": -2.17, "lower_mark_eV": -4.4, "upper_mark_eV": -0.4}, "Cu 3d": {"electrons_per_atom": 9.8, "centre_eV": -1.86, "lower_mark_eV": -3.5, "upper_mark_eV": -0.6}, "Ag 4d": {"electrons_per_atom": 9.8, "centre_eV": -4.2, "lower_mark_eV": -5.1, "upper_mark_eV": -1.7}}, "states_at_the_fermi_level_per_eV_per_atom": 0.38, "mean_states_per_eV_per_atom_in_ranges_from_the_fermi_level": {"−1.5 to 0 eV": 2.5, "−0.3 to 0 eV": 1.69, "0 to 0.3 eV": 0.23, "0 to 1.5 eV": 0.21}, "shares_at_the_fermi_level_percent": {"Pd 4d": 50, "Cu 3d": 30, "Ag 4d": 3, "the rest": 16}, "states_at_the_fermi_level_per_eV_per_atom_of_its_element": {"Pd 4d": 0.39, "Cu 3d": 0.31, "Ag 4d": 0.11}}, "ground_state": {"method": "r²SCAN", "program": "our DFT code", "energy_above_hull_meV_per_atom": 41, "magnetic_order": "none"}, "notes_on_the_results": {"notes": ["Within 1.5 eV of the Fermi level the density of states, per eV and atom and averaged over about 0.1 eV, is highest (4.28) at −1.25 eV. It stays above half of that from −1.53 to −0.88 eV, which reaches beyond those 1.5 eV. Within 1.5 eV of the Fermi level it is lowest (0.20) at +0.85 eV.", "The remaining notes are on the crystal's structure and ground state.", "The crystal's relaxation began in space group Pmma with 16 atoms in the primitive cell, and ended within 0.03 Å of the higher symmetry of space group P4/mmm.", "Started from a learned potential's guess instead, DFT relaxes the crystal into another form, with space group P4/mmm and 13.98 Å³ per atom, which is 4 meV per atom lower."]}, "run_times": {"this_property": ["Our DFT code, r²SCAN single point with density of states (8 atoms, 486 k-points, 2,816-point k-mesh for the density of states): 24 s on 16 vCPUs (Intel Xeon)."]}}